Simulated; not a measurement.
{"material": "amorphous Ti₀.₆Nd₀.₄O₁.₈ on InGaP₂", "family": "amorphous insulators on silicon, germanium and other cubic channels", "design": {"channel": "InGaP2", "host": "Ti", "guest": "Nd", "share": 0.4, "nitrogen": 0}, "what": "band alignment of amorphous Ti₀.₆Nd₀.₄O₁.₈ and InGaP₂(001), as the mean of 10 stacks", "method": "A stack is periodic, with two abrupt interfaces on InGaP₂(001), and has no native oxide, interlayer, hydrogen or fixed charge. Both of the channel's faces end in Ga and In. The insulator has just enough extra anions to take the electrons of the faces' cut bonds. The channel is an unstrained, ordered cell of eight atoms, and not a random alloy. The insulator was melted and quenched between the faces by the learned potential PET-MAD, with every mass set to 25 u, under restraints that keep the channel whole, its back bonds free of anions, the anions apart and the film unpolarised. Then r²SCAN relaxed it for up to about eight steps at one k-point, with the channel's inner planes held, and lined up the two sides by the potentials at their atoms. The insulator's edges are medians over 6 cells of the glass alone, which PET-MAD quenched and r²SCAN relaxed. They are from PBE0 with 1/ε∞ of exact exchange, in one snapshot of PET-MAD's zero-point and 300 K vibrations. The channel's edges are HSE06's at r²SCAN's lattice, with the valence edge raised as spin–orbit coupling raises r²SCAN's. The code is our DFT code, but for the channel's lattice and spin–orbit shift and the glass's ε∞, which are VASP's. The optical permittivity is from r²SCAN in VASP.", "check_against_measurements": {"summary": "This method failed its check, against internal photoemission from one group on 12 channels and photoemission from seven groups on silicon. Between channels, a change in the insulator's conduction edge over the channel's valence edge was 0.68 eV off (root mean square), where 0.5 was allowed and predicting no change gives 0.70. A change of insulator was 0.69 eV off for electrons, against 0.64, and 0.87 for holes, against 0.92. Without silica, both were about twice as far off as predicting no change. Against internal photoemission, the conduction edges of insulators other than silica lay 0.5 eV too low on silicon, on average, and 0.5 eV too high on germanium. Barriers for holes were 0.7 eV too high on average, and Al₂O₃'s and HfO₂'s on silicon 0.9 to 2.3 eV too high. Nine of the alloy channels weren't compared, SiGe among them. The channel's gap, which the barrier for electrons subtracts, is unchecked, as are the density, the permittivity and the bonds.", "properties": {}}, "known_limit": "Where our DFT code holds a lanthanide's 4f shell in the core, it uses pslibrary's PAW files with an added f projector. That projector was set by agreement with VASP, so a repeat in VASP isn't wholly independent.", "caveats": ["The potential feels no long-range field, and it sets where the ions near the interface end up, and so the interface's dipole. Melting eight pairs again in r²SCAN moved their mean barriers by up to 0.7 eV, and the standard errors leave that out.", "A stack has a gap if r²SCAN gives it over 0.3 eV at its one k-point. The others are averaged in, and the mean is unsound if they are the majority.", "The learned potential treated Nd as La. DFT has Nd with its 4f shell in the core, so the edges leave out any 4f levels.", "By our own rule, a cell is partly crystallised if its cations' strongest Bragg peak is over half a perfect crystal's. Glassy ones have 0.15 to 0.4 of it, and some lie between.", "The hybrid's gaps of these glasses can miss those of real films by about 2 eV either way. Silica's is 9.9 eV against a measured 8.9 (Afanas'ev and Stesmans, 2000)."], "percent_of_stacks_with_a_gap": 100.0, "channel_gap_ev": 1.741, "values": {"electron_barrier_ev": 1.099, "hole_barrier_ev": 2.197, "insulator_gap_ev": 5.038, "density_g_cm3": 4.973, "optical_permittivity": 4.408}, "standard_errors_of_sampling": {"electron_barrier_ev": 0.065, "hole_barrier_ev": 0.063, "insulator_gap_ev": 0.034, "density_g_cm3": 0.041, "optical_permittivity": 0.047}, "standard_deviation_between_stacks_ev": 0.173, "with_the_glass_edges_from": {"r2scan": {"electron_barrier_ev": 0.344, "hole_barrier_ev": 1.416}, "hse06": {"electron_barrier_ev": 0.923, "hole_barrier_ev": 2.072}, "dielectric_dependent_pbe0_at_rest": {"electron_barrier_ev": 1.215, "hole_barrier_ev": 2.336}}, "partly_crystallised_but_counted_with_the_rest": {"stacks": "0 of 10", "cells_of_the_glass": "0 of 6"}, "definitions": "The barrier for holes is the channel's valence edge less the insulator's, and that for electrons is the insulator's conduction edge less the channel's. By our own rule, the glass's valence edge passes over one filled level for every 20 anions, which in oxides usually puts it 0.2 to 0.7 eV under the highest, and with nitrogen can put it further. Its conduction edge passes over up to as many empty levels that are spread over fewer than ten atoms.", "run_times": ["r²SCAN and HSE06 on the channel's crystal in our DFT code (8 atoms): 85 s on 16 vCPUs (Intel Xeon).", "melt, quench and vibrations of the glass with PET-MAD, 6 runs (98 atoms): 1,600 to 2,170 s each on 4 vCPUs (AMD EPYC).", "r²SCAN relaxation of the glass in our DFT code, 6 runs (98 atoms): 562 to 1,121 s each on 16 vCPUs (Intel Xeon).", "levels of the glass in our DFT code, once with HSE06 and twice with dielectric-dependent PBE0, 6 runs (98 atoms): 408 to 662 s each on 16 vCPUs (Intel Xeon).", "melt and quench of the insulator on the channel with PET-MAD, 10 runs (226 atoms): 522 to 1,366 s each on 16 vCPUs (AMD EPYC, Intel Xeon).", "r²SCAN relaxation of the stack in our DFT code, 10 runs (226 atoms): 330 to 969 s each on 16 vCPUs (AMD EPYC, Intel Xeon)."]}